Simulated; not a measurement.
{"formula": "BaCuPdF6", "space_group": "C2", "property": "relaxed structure and formation energy", "method": {"name": "r²SCAN", "program": "dft", "known_error": "On oxides and halides in our tests, it missed measured formation enthalpies by 0.07 eV per atom and volumes by 1% on average. Its competing phases and elements may have used any of our builds. Put on one zero, their energies agreed within 0.13 meV per atom in nine of ten, but about one magnetic run in fifty ended in another state."}, "notes": ["DFT took every step of the relaxation. No distortion of lower symmetry was looked for, except any that an order of spins or orbitals brings, so the crystal may be unstable against one.", "The hull is built from a list of measured and predicted phases of these elements, in the same method. Most of those were relaxed by a learned potential and then loosely by DFT, which in a few left the potential's cell as it was.", "In our tests the cohesive energies of 22 transition metals missed by 0.4 eV per atom on average, and a compound carries its elements' errors in proportion.", "A label such as F1 counts that element's sites, in the structure's order.", "The formation energy is relative to bcc Ba, fcc Cu, fcc Pd (ferromagnetic in r²SCAN, unlike the real metal; the moments lower that metal by about 10 meV per Pd atom) and F₂ molecules.", "Our list of phases has no other structure of this formula, so none was compared.", "r²SCAN can choose the wrong magnetic order, or give one to a crystal that really has none."], "caution": "Some of these results are doubtful; see the notes after them.", "structure": {"cell": {"a": 5.719, "b": 9.299, "c": 5.575, "beta": 92.77}, "sites": [["Ba", "2a", 0, 0, 0], ["Cu", "2b", 0, 0.3218, 0.5], ["Pd", "2b", 0, 0.6607, 0.5], ["F", "4c", 0.1359, 0.4721, 0.6994], ["F", "4c", 0.1705, 0.1777, 0.6841], ["F", "4c", 0.1854, 0.8055, 0.739]], "relaxed_in": "r²SCAN", "before_relaxation": {"source": "a calculated one from the Alexandria database", "space_group": "C2", "cell": {"a": 5.832, "b": 9.403, "c": 5.641, "beta": 93.01}, "sites": [["Ba", "2a", 0, 0, 0], ["Cu", "2b", 0, 0.3223, 0.5], ["Pd", "2b", 0, 0.66, 0.5], ["F", "4c", 0.1348, 0.4718, 0.704], ["F", "4c", 0.1699, 0.177, 0.683], ["F", "4c", 0.1783, 0.8048, 0.741]]}}, "values": {"formation_energy_eV_per_atom": -2.441, "energy_above_hull_meV_per_atom": 55, "cohesive_energy_eV_per_atom": 4.14, "band_gap_eV": 1.44, "gap_is_direct": true, "least_direct_gap_eV": 1.44, "density_g_per_cm3": 4.72, "volume_Å3_per_atom": 16.45, "magnetic_order": "ferrimagnetic", "kind_of_order_is_decided_in_this_method": false, "net_moment_μB_per_formula_unit": 1.0, "dimensions_of_bonding": 3, "is_polar": true, "nearest_neighbours_Å": {"Cu–F": 1.92, "Pd–F": 2.14, "Ba–F": 2.58}, "neighbours": {"Ba": "6 F (2 at 2.58, 2 at 2.62 and 2 at 2.64 Å) [BaF₆ octahedron, angles 84 to 102°]", "Cu": "6 F (2 at 1.92, 2 at 1.93 and 2 at 2.29 Å) [CuF₆ octahedron, uneven bonds, angles 83 to 94°]", "Pd": "6 F (2 at 2.14, 2 at 2.19 and 2 at 2.20 Å) [PdF₆ octahedron, angles 74 to 102°]", "F1": "1 Cu at 1.93 Å, 1 Pd at 2.20 Å (Cu–F–Pd 99°) and 1 Ba at 2.62 Å", "F2": "1 Cu at 1.92 Å, 1 Pd at 2.19 Å (Cu–F–Pd 103°) and 1 Ba at 2.64 Å", "F3": "1 Pd at 2.14 Å, 1 Cu at 2.29 Å (Pd–F–Cu 93°) and 1 Ba at 2.58 Å"}, "shortest_distances_of_other_pairs_Å": {"Cu–Pd": 3.15}, "lowest_mixture_of_other_formulas": [{"formula": "Ba6Cu11F34", "space_group": "P-1", "share_of_atoms": 0.354, "formation_energy_eV_per_atom": -2.689, "structure_is_from": "the Materials Project"}, {"formula": "PdF2", "space_group": "Pa-3", "share_of_atoms": 0.333, "formation_energy_eV_per_atom": -1.412, "structure_is_from": "the Materials Project"}, {"formula": "Ba2CuF6", "space_group": "Cmce", "share_of_atoms": 0.312, "formation_energy_eV_per_atom": -3.434, "structure_is_from": "the Materials Project"}], "energy_above_that_mixture_meV_per_atom": 55}, "notes_on_the_results": {"notes": ["Through its 6 F, Ba shares corners with 6 Cu and 6 Pd. Through its 6 F, Cu shares edges with 3 Pd, and corners with 6 Ba. Through its 6 F, Pd shares edges with 3 Cu, and corners with 6 Ba.", "Started from a learned potential's guess instead, DFT relaxes the crystal into another form, which isn't clearly lower.", "The PdF₂ in the mixture lies 2 meV per atom below its usual form, which is in space group P4_2/mnm (COD 2310524).", "The magnetic order is undecided, since the lowest states are too close to rank with confidence.", "The band gap is direct, at a point near k = (0, 0.74, 0.5). Both edges of the gap belong to the majority spin. The valence bands are as high at the zone-boundary point k = (0, 1, 0.5), to within 0.01 eV. Here k is in the reciprocal axes of the conventional cell.", "Without a U, the gap in r²SCAN of a compound with moments on an open d shell can be several times too narrow."]}, "run_times": {"relaxation_and_ground_state": ["The learned potential PET-MAD, first guess at the structure, which DFT may not use (9 atoms): 17 s on 4 vCPUs (AMD EPYC).", "r²SCAN single point, 17 runs: from 8 s (9 atoms, 64 k-points, light settings) to 25 s (18 atoms, 32 k-points, spin-polarised, light settings) on 4 vCPUs (AMD EPYC), summing to 4.7 min.", "r²SCAN single point, 12 runs (spin-polarised): from 9 s (18 atoms, 32 k-points, light settings) to 24 s (18 atoms, 144 k-points) on 16 vCPUs (AMD EPYC), summing to 3.1 min.", "r²SCAN relaxation, 4 runs (spin-polarised): from 9 s (9 atoms, 60 k-points, 5 steps) to 17 s (9 atoms, 128 k-points, 6 steps) on 16 vCPUs (AMD EPYC), summing to 51 s.", "r²SCAN relaxation (9 atoms, 45 k-points, spin-polarised, 7 steps): 28 s on 4 vCPUs (AMD EPYC).", "r²SCAN single point with band energies, 2 runs (9 atoms, 256 k-points, spin-polarised): 17 s (bands at 21 k-points) and 30 s (bands at 119 k-points) on 16 vCPUs (AMD EPYC).", "Together these used 97 vCPU-minutes."]}}